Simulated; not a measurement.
{"formula": "SrMg2Bi2", "space_group": "P-3m1", "property": "relaxed structure and formation energy", "method": {"name": "r²SCAN+rVV10", "program": "dft", "known_error": "On compounds with a large volume per atom in our tests, it missed measured formation enthalpies by 0.06 eV per atom and volumes by 1.7% on average."}, "notes": ["A learned potential took the relaxation's first steps, and DFT finished it. No distortion of lower symmetry was looked for, except any that an order of spins or orbitals brings, so the crystal may be unstable against one.", "The values with spin–orbit coupling rest on a further run, with no atom moved. All the others leave it out. In our tests on four compounds of Pb, formation energies lay 0.12 eV per atom below measured enthalpies on average without the coupling, and 0.03 below with it.", "The hull is built from a list of measured and predicted phases of these elements, in the same method. Most of those were relaxed by a learned potential and then loosely by DFT, which in a few left the potential's cell as it was.", "Without spin–orbit coupling, which lowers free atoms of Tl, Pb, Bi and Po, the cohesive energy is too high.", "Our list of phases has no other structure of this formula, so none was compared.", "Its two gaps alone don't show whether spin–orbit coupling has inverted the bands.", "Without spin–orbit coupling, the gap in r²SCAN+rVV10 of a compound of Pb, Bi or Po can be far wider than the real one, as it is in PbTe and Bi₂Te₃.", "With spin–orbit coupling a gap in r²SCAN+rVV10 is usually too narrow, unless the bands are inverted, so it needn't be nearer the real one than the gap without."], "structure": {"cell": {"a": 4.798, "c": 7.936}, "sites": [["Sr", "1a", 0, 0, 0], ["Mg", "2d", "1/3", "2/3", 0.3743], ["Bi", "2d", "1/3", "2/3", 0.7467]], "relaxed_in": "r²SCAN+rVV10", "before_relaxation": {"source": "a calculated one from the Materials Project", "space_group": "P-3m1", "cell": {"a": 4.83, "c": 7.983}, "sites": [["Sr", "1a", 0, 0, 0], ["Mg", "2d", "1/3", "2/3", 0.375], ["Bi", "2d", "1/3", "2/3", 0.7467]]}}, "values": {"formation_energy_eV_per_atom": -0.753, "energy_above_hull_meV_per_atom": 0, "cohesive_energy_eV_per_atom": 2.89, "band_gap_eV": 1.13, "gap_is_direct": true, "least_direct_gap_eV": 1.13, "density_g_per_cm3": 5.82, "volume_Å3_per_atom": 31.64, "magnetic_order": "none", "formation_energy_with_spin_orbit_eV_per_atom": -0.726, "band_gap_with_spin_orbit_eV": 0.56, "least_direct_gap_with_spin_orbit_eV": 0.56, "dimensions_of_bonding": 3, "is_polar": false, "nearest_neighbours_Å": {"Mg–Bi": 2.93, "Sr–Bi": 3.42}, "neighbours": {"Sr": "6 Bi at 3.42 Å [octahedron]", "Mg": "4 Bi (3 at 2.93 and 1 at 2.96 Å) and 3 Mg at 3.41 Å", "Bi": "4 Mg (3 at 2.93 and 1 at 2.96 Å) and 3 Sr at 3.42 Å"}, "lowest_mixture_of_other_formulas": [{"formula": "Sr2Mg2Bi3", "space_group": "C2/m", "share_of_atoms": 0.7, "formation_energy_eV_per_atom": -0.816, "structure_is_from": "Alexandria"}, {"formula": "Mg3Bi2", "space_group": "P-3m1", "share_of_atoms": 0.25, "formation_energy_eV_per_atom": -0.31, "structure_is_from": "the Materials Project"}, {"formula": "Mg", "share_of_atoms": 0.05}], "energy_above_that_mixture_meV_per_atom": -105}, "notes_on_the_results": {"notes": ["The formation energy is relative to fcc Sr (ferromagnetic in r²SCAN+rVV10, unlike the real metal; the moments lower it by about 8 meV per atom), hcp Mg and rhombohedral Bi.", "The relaxed crystal is itself among the listed phases, one from the Materials Project, and the Materials Project or the COD lists a sample in its space group.", "No moments survive from a start with parallel spins.", "The band gap is direct, at Γ."]}, "run_times": {"relaxation_and_ground_state": ["r²SCAN+rVV10 single point, 3 runs (5 atoms): from 5 s (288 k-points) to 8 s (48 k-points) on 4 vCPUs, summing to 20 s.", "r²SCAN+rVV10 relaxation (5 atoms, 75 k-points, 4 steps): 25 s on 4 vCPUs (Intel Xeon).", "r²SCAN+rVV10 single point with band energies, 2 runs (5 atoms, 75 k-points): 4 s (bands at 19 k-points) and 10 s (bands at 68 k-points) on 4 vCPUs (AMD EPYC).", "r²SCAN+rVV10+SOC single point with band energies (5 atoms, 48 k-points, bands at 9 k-points): 28 s on 4 vCPUs (AMD EPYC).", "r²SCAN+rVV10+SOC single point with band energies (5 atoms, 48 k-points, with a search for the band edges): 22 s on 16 vCPUs (AMD EPYC).", "Together these used 12 vCPU-minutes."]}}